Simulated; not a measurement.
{"formula": "Na11Zn2O8", "space_group": "Pmm2", "property": "electric field gradients and quadrupole couplings", "method": {"name": "r²SCAN", "program": "dft", "known_error": "In our tests on 74 crystals, none a known magnet or with a U, 83 quadrupole couplings lay typically 10% from the measured ones, but small ones can be far off, and in four salts with nearly degenerate d orbitals Fe's Mössbauer splittings were mostly 1.6 to 3 times too large."}, "notes": ["The gradients are for atoms at rest. Vzz is the tensor's principal value of largest size. A coupling is the size of eQVzz/h, for the isotope's tabulated quadrupole moment Q (Stone, IAEA, INDC(NDS)-0833, 2021). A site's number counts its element's sites in the structure's order.", "The gradients are those of the magnetic state, whose order, uneven filling of the orbitals or slight distortion can give a site a gradient or an asymmetry that the structure's symmetry forbids. Where it makes a site's atoms differ, the largest is given. An NQR line leaves out the hyperfine field of that order, which would split it.", "The remaining notes are on the crystal's structure and ground state.", "Without a U, r²SCAN can turn an insulating oxide or halide with moments into a metal.", "r²SCAN can give a metal moments that are too large, or that the real one lacks, and can choose the wrong order."], "caution": "Some of these results are doubtful; see the notes after them.", "structure": {"cell": {"a": 7.303, "b": 7.359, "c": 5.379}, "sites": [["Na", "1a", 0, 0, 0], ["Na", "1a", 0, 0, 0.4926], ["Na", "1d", 0.5, 0.5, 0.6741], ["Na", "4i", 0.2389, 0.3001, 0.0887], ["Na", "4i", 0.2888, 0.2098, 0.5785], ["Zn", "1b", 0, 0.5, 0.5939], ["Zn", "1c", 0.5, 0, 0.0695], ["O", "2e", 0.2564, 0, 0.2613], ["O", "2f", 0.2357, 0.5, 0.428], ["O", "2g", 0, 0.2582, 0.7683], ["O", "2h", 0.5, 0.2308, 0.8794]], "relaxed_in": "r²SCAN", "starting_structure": "a calculated one from the Open Quantum Materials Database"}, "values": {"sites": {"Na1": {"Vzz_1e21_V_per_m2": 0.51, "asymmetry": 0.46, "Vzz_axis": "along c", "isotope": "23Na", "quadrupole_coupling_size_MHz": 1.27, "highest_NQR_line_MHz": 0.657}, "Na2": {"Vzz_1e21_V_per_m2": -0.5, "asymmetry": 0.53, "Vzz_axis": "along a", "isotope": "23Na", "quadrupole_coupling_size_MHz": 1.25, "highest_NQR_line_MHz": 0.655}, "Na3": {"Vzz_1e21_V_per_m2": -0.23, "asymmetry": 0.72, "Vzz_axis": "along b", "isotope": "23Na", "quadrupole_coupling_size_MHz": 0.573, "highest_NQR_line_MHz": 0.31}, "Na4": {"Vzz_1e21_V_per_m2": -1.3, "asymmetry": 0.81, "Vzz_axis": "at 29° to its shortest bond (to O)", "isotope": "23Na", "quadrupole_coupling_size_MHz": 3.26, "highest_NQR_line_MHz": 1.8}, "Na5": {"Vzz_1e21_V_per_m2": 1.89, "asymmetry": 0.39, "Vzz_axis": "at 83° to its shortest bond (to O)", "isotope": "23Na", "quadrupole_coupling_size_MHz": 4.75, "highest_NQR_line_MHz": 2.43}, "Zn1": {"Vzz_1e21_V_per_m2": -1.85, "asymmetry": 0.04, "isotope": "67Zn", "quadrupole_coupling_size_MHz": 5.47, "highest_NQR_line_MHz": 1.64}, "Zn2": {"Vzz_1e21_V_per_m2": -2.85, "asymmetry": 0.75, "isotope": "67Zn", "quadrupole_coupling_size_MHz": 8.41, "highest_NQR_line_MHz": 2.32}, "O1": {"Vzz_1e21_V_per_m2": 4.04, "asymmetry": 0.18, "isotope": "17O", "quadrupole_coupling_size_MHz": 2.5, "highest_NQR_line_MHz": 0.746}, "O2": {"Vzz_1e21_V_per_m2": 8.47, "asymmetry": 0.41, "isotope": "17O", "quadrupole_coupling_size_MHz": 5.24, "highest_NQR_line_MHz": 1.53}, "O3": {"Vzz_1e21_V_per_m2": 7.14, "asymmetry": 0.47, "isotope": "17O", "quadrupole_coupling_size_MHz": 4.42, "highest_NQR_line_MHz": 1.27}, "O4": {"Vzz_1e21_V_per_m2": 4.55, "asymmetry": 0.53, "isotope": "17O", "quadrupole_coupling_size_MHz": 2.81, "highest_NQR_line_MHz": 0.804}}}, "ground_state": {"method": "r²SCAN", "program": "dft", "energy_above_hull_meV_per_atom": 61, "magnetic_order": "ferromagnetic"}, "notes_on_the_results": {"notes": ["At Zn1, Zn2, O1, O2, O3 and O4, a coarser mesh of k-points may change the gradient by up to a quarter, or by 0.04 × 10²¹ V/m² where it is small.", "Where the asymmetry is near 1, Vzz's sign and axis say little.", "The remaining notes are on the crystal's structure and ground state.", "The ground state's Fermi level lies about 0.1 eV below a gap of about 2.1 eV, with 1 hole between them for every 21 atoms. A functional without exact exchange, or a high symmetry, can spread out a carrier that the real crystal traps."]}, "run_times": {"this_property": ["r²SCAN single point with electric field gradients, 2 runs (21 atoms, spin-polarised): 79 s (300 k-points) and 2.5 min (648 k-points) on 16 vCPUs (Intel Xeon)."]}}